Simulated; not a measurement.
{"material": "amorphous Ba₀.₅Ta₀.₅O₁.₂₇N₀.₃₂ on 4H-SiC", "family": "amorphous insulators on GaN and silicon carbide", "design": {"channel": "4H-SiC", "host": "Ba", "guest": "Ta", "share": 0.5, "nitrogen": 0.2}, "what": "one periodic stack of amorphous Ba₀.₅Ta₀.₅O₁.₂₇N₀.₃₂ and 4H-SiC(0001), with two interfaces", "formula": "Ba17Ta17C120H24N13O52Si120", "method": "Quenched from the melt with the learned potential PET-MAD, and partly relaxed in r²SCAN with the channel's inner planes held. The barriers use this stack's line-up, HSE06 edges for the channel, and dielectric-dependent PBE0 edges for the vibrating glass. The channel is two mirrored halves, whose backs are capped with hydrogen and face each other across a gap.", "check_against_measurements": {"summary": "Barriers for holes were compared with 18 photoemission values from three groups, mostly of simple oxides on GaN. A change of insulator within one group's values was 0.63 eV off, against 1.03 eV for predicting no change, but among the metal oxides alone it was hardly better than predicting no change. Barriers for electrons failed the same check (1.6 eV off, no better than no change), and oxynitrides, the interface's own dipole and the other properties are unchecked.", "properties": {"barrier for holes": {"bar": "missed, with an error in a change of 0.63 eV, where 0.5 was allowed and predicting no change gives 1.03", "least_change_taken_as_resolved": "0.65 eV"}}, "failed": {"barrier for electrons": "an error in a change of 1.63 eV, against a bar of 0.50 and 1.60 for predicting no change"}}, "known_limit": "Against 12 measured cases on GaN and SiC, ten of this method's conduction edges were within about 0.8 eV, as often high as low. MgO's was about 3 eV too low, and that of an oxide of Al and Ti 1.5 eV too high. So a change in the barrier for electrons between insulators was no better than predicting none.", "caveats": ["By our own rule, a cell is partly crystallised if its cations' strongest Bragg peak is over half a perfect crystal's. Glassy ones have 0.15 to 0.4 of it, and some lie between.", "The hybrid's gaps of these glasses can miss those of real films by about 2 eV either way. Silica's is 9.9 eV against a measured 8.9 (Afanas'ev and Stesmans, 2000), and MgO's barriers on GaN are 2.3 eV for holes and 0.1 for electrons, against a measured 1.2 and 2.8 (Supardan and colleagues, 2019)."], "quench_ps": 13.8, "partly_crystallised": false, "strongest_bragg_peak_of_the_cations": 0.455, "barriers_ev": {"electrons": -0.058, "holes": 1.994}, "r2scan_gap_at_one_k_point_ev": 1.825, "largest_force_left_ev_angstrom": 0.103, "structure_from_learned_potential": {"lattice_angstrom": [[9.228, 5.328, 0.0], [-9.228, 5.328, 0.0], [0.0, 0.0, 48.523]], "sites_fractional": [["Si", 0.0011, 0.5231, 0.5639], ["Si", 0.1469, 0.8121, 0.5632], ["Si", 0.0028, 0.006, 0.5633], ["Si", 0.1695, 0.3356, 0.5654], ["Si", 0.3348, 0.6689, 0.5667], ["Si", 0.3309, 0.1643, 0.5653], ["Si", 0.5035, 0.5007, 0.5655], ["Si", 0.6722, 0.8351, 0.5668], ["Si", 0.4951, 0.9983, 0.5654], ["Si", 0.6608, 0.3299, 0.566], ["Si", 0.8534, 0.6665, 0.5637], ["Si", 0.8323, 0.1702, 0.565], ["C", 0.1727, 0.6664, 0.5495], ["C", 0.324, 0.9919, 0.553], ["C", 0.1686, 0.1701, 0.5512], ["C", 0.3366, 0.5022, 0.553], ["C", 0.503, 0.8342, 0.5529], ["C", 0.4978, 0.3315, 0.552], ["C", 0.6754, 0.6673, 0.5538], ["C", 0.8352, 0.005, 0.5519], ["C", 0.664, 0.1657, 0.5525], ["C", 0.8254, 0.4919, 0.5504], ["C", 1.0, 0.8404, 0.5498], ["C", 0.0011, 0.3423, 0.5541], ["Si", 0.1684, 0.6666, 0.5118], ["Si", 0.331, 0.9977, 0.5135], ["Si", 0.1675, 0.1675, 0.5127], ["Si", 0.3339, 0.5004, 0.5136], ["Si", 0.5004, 0.8335, 0.5138], ["Si", 0.4996, 0.3332, 0.5132], ["Si", 0.6685, 0.6668, 0.5138], ["Si", 0.833, 0.0007, 0.5131], ["Si", 0.6663, 0.1664, 0.5133], ["Si", 0.8311, 0.4978, 0.5122], ["Si", 0.9999, 0.8348, 0.5118], ["Si", 0.0003, 0.3356, 0.5137], ["C", 0.1667, 0.5, 0.5], ["C", 0.3333, 0.8333, 0.5], ["C", 0.1667, 1.0, 0.5], ["C", 0.3333, 0.3333, 0.5], ["C", 0.5, 0.6667, 0.5], ["C", 0.5, 0.1667, 0.5], ["C", 0.6667, 0.5, 0.5], ["C", 0.8333, 0.8333, 0.5], ["C", 0.6667, 1.0, 0.5], ["C", 0.8333, 0.3333, 0.5], ["C", 0.0, 0.6667, 0.5], ["C", 0.0, 0.1667, 0.5], ["Si", 0.1667, 0.5, 0.461], ["Si", 0.3333, 0.8333, 0.461], ["Si", 0.1667, 1.0, 0.461], ["Si", 0.3333, 0.3333, 0.461], ["Si", 0.5, 0.6667, 0.461], ["Si", 0.5, 0.1667, 0.461], ["Si", 0.6667, 0.5, 0.461], ["Si", 0.8333, 0.8333, 0.461], ["Si", 0.6667, 1.0, 0.461], ["Si", 0.8333, 0.3333, 0.461], ["Si", 0.0, 0.6667, 0.461], ["Si", 0.0, 0.1667, 0.461], ["C", 0.1667, 0.6667, 0.448], ["C", 0.3333, 0.0, 0.448], ["C", 0.1667, 0.1667, 0.448], ["C", 0.3333, 0.5, 0.448], ["C", 0.5, 0.8333, 0.448], ["C", 0.5, 0.3333, 0.448], ["C", 0.6667, 0.6667, 0.448], ["C", 0.8333, 0.0, 0.448], ["C", 0.6667, 0.1667, 0.448], ["C", 0.8333, 0.5, 0.448], ["C", 0.0, 0.8333, 0.448], ["C", 0.0, 0.3333, 0.448], ["Si", 0.1667, 0.6667, 0.4091], ["Si", 0.3333, 0.0, 0.4091], ["Si", 0.1667, 0.1667, 0.4091], ["Si", 0.3333, 0.5, 0.4091], ["Si", 0.5, 0.8333, 0.4091], ["Si", 0.5, 0.3333, 0.4091], ["Si", 0.6667, 0.6667, 0.4091], ["Si", 0.8333, 0.0, 0.4091], ["Si", 0.6667, 0.1667, 0.4091], ["Si", 0.8333, 0.5, 0.4091], ["Si", 0.0, 0.8333, 0.4091], ["Si", 0.0, 0.3333, 0.4091], ["C", 1.0, 0.5, 0.3962], ["C", 0.1667, 0.8333, 0.3962], ["C", 0.0, 0.0, 0.3962], ["C", 0.1667, 0.3333, 0.3962], ["C", 0.3333, 0.6667, 0.3962], ["C", 0.3333, 0.1667, 0.3962], ["C", 0.5, 0.5, 0.3962], ["C", 0.6667, 0.8333, 0.3962], ["C", 0.5, 1.0, 0.3962], ["C", 0.6667, 0.3333, 0.3962], ["C", 0.8333, 0.6667, 0.3962], ["C", 0.8333, 0.1667, 0.3962], ["Si", 1.0, 0.5, 0.3572], ["Si", 0.1667, 0.8333, 0.3572], ["Si", 0.0, 0.0, 0.3572], ["Si", 0.1667, 0.3333, 0.3572], ["Si", 0.3333, 0.6667, 0.3572], ["Si", 0.3333, 0.1667, 0.3572], ["Si", 0.5, 0.5, 0.3572], ["Si", 0.6667, 0.8333, 0.3572], ["Si", 0.5, 1.0, 0.3572], ["Si", 0.6667, 0.3333, 0.3572], ["Si", 0.8333, 0.6667, 0.3572], ["Si", 0.8333, 0.1667, 0.3572], ["C", 0.1667, 0.6667, 0.3442], ["C", 0.3333, 0.0, 0.3442], ["C", 0.1667, 0.1667, 0.3442], ["C", 0.3333, 0.5, 0.3442], ["C", 0.5, 0.8333, 0.3442], ["C", 0.5, 0.3333, 0.3442], ["C", 0.6667, 0.6667, 0.3442], ["C", 0.8333, 0.0, 0.3442], ["C", 0.6667, 0.1667, 0.3442], ["C", 0.8333, 0.5, 0.3442], ["C", 0.0, 0.8333, 0.3442], ["C", 0.0, 0.3333, 0.3442], ["H", 0.1667, 0.6667, 0.3222], ["H", 0.3333, 0.0, 0.3222], ["H", 0.1667, 0.1667, 0.3222], ["H", 0.3333, 0.5, 0.3222], ["H", 0.5, 0.8333, 0.3222], ["H", 0.5, 0.3333, 0.3222], ["H", 0.6667, 0.6667, 0.3222], ["H", 0.8333, 0.0, 0.3222], ["H", 0.6667, 0.1667, 0.3222], ["H", 0.8333, 0.5, 0.3222], ["H", 0.0, 0.8333, 0.3222], ["H", 0.0, 0.3333, 0.3222], ["Si", 0.0033, 0.5016, 0.9996], ["Si", 0.1669, 0.8313, 0.9998], ["Si", 0.0024, 0.0046, 0.9995], ["Si", 0.1651, 0.3347, 0.0025], ["Si", 0.3306, 0.6646, 0.9999], ["Si", 0.3309, 0.1665, 0.9986], ["Si", 0.4957, 0.5013, 0.9973], ["Si", 0.6662, 0.8352, 0.998], ["Si", 0.4998, 0.0021, 0.0001], ["Si", 0.6669, 0.3358, 0.0072], ["Si", 0.8336, 0.6705, 0.9983], ["Si", 0.8368, 0.1713, 0.9998], ["C", 0.1667, 0.6663, 0.0136], ["C", 0.3333, 0.0007, 0.0126], ["C", 0.1673, 0.1676, 0.0137], ["C", 0.3346, 0.5015, 0.0137], ["C", 0.499, 0.8341, 0.0121], ["C", 0.4993, 0.3359, 0.012], ["C", 0.6649, 0.667, 0.0112], ["C", 0.8332, 0.0012, 0.0125], ["C", 0.6675, 0.1681, 0.0132], ["C", 0.8351, 0.5031, 0.0126], ["C", 0.0005, 0.8358, 0.0122], ["C", 0.998, 0.3356, 0.014], ["Si", 0.1671, 0.6664, 0.052], ["Si", 0.3327, 0.9995, 0.0515], ["Si", 0.1664, 0.166, 0.052], ["Si", 0.3342, 0.501, 0.052], ["Si", 0.4995, 0.8329, 0.0514], ["Si", 0.499, 0.3342, 0.0521], ["Si", 0.6661, 0.6672, 0.0508], ["Si", 0.8336, 0.9999, 0.0514], ["Si", 0.667, 0.1662, 0.0527], ["Si", 0.8345, 0.5014, 0.0523], ["Si", 0.9999, 0.8343, 0.0513], ["Si", 0.9997, 0.3338, 0.0522], ["C", 0.1667, 0.5, 0.0648], ["C", 0.3333, 0.8333, 0.0648], ["C", 0.1667, 1.0, 0.0648], ["C", 0.3333, 0.3333, 0.0648], ["C", 0.5, 0.6667, 0.0648], ["C", 0.5, 0.1667, 0.0648], ["C", 0.6667, 0.5, 0.0648], ["C", 0.8333, 0.8333, 0.0648], ["C", 0.6667, 1.0, 0.0648], ["C", 0.8333, 0.3333, 0.0648], ["C", 0.0, 0.6667, 0.0648], ["C", 0.0, 0.1667, 0.0648], ["Si", 0.1667, 0.5, 0.1038], ["Si", 0.3333, 0.8333, 0.1038], ["Si", 0.1667, 1.0, 0.1038], ["Si", 0.3333, 0.3333, 0.1038], ["Si", 0.5, 0.6667, 0.1038], ["Si", 0.5, 0.1667, 0.1038], ["Si", 0.6667, 0.5, 0.1038], ["Si", 0.8333, 0.8333, 0.1038], ["Si", 0.6667, 1.0, 0.1038], ["Si", 0.8333, 0.3333, 0.1038], ["Si", 0.0, 0.6667, 0.1038], ["Si", 0.0, 0.1667, 0.1038], ["C", 0.1667, 0.6667, 0.1168], ["C", 0.3333, 0.0, 0.1168], ["C", 0.1667, 0.1667, 0.1168], ["C", 0.3333, 0.5, 0.1168], ["C", 0.5, 0.8333, 0.1168], ["C", 0.5, 0.3333, 0.1168], ["C", 0.6667, 0.6667, 0.1168], ["C", 0.8333, 0.0, 0.1168], ["C", 0.6667, 0.1667, 0.1168], ["C", 0.8333, 0.5, 0.1168], ["C", 0.0, 0.8333, 0.1168], ["C", 0.0, 0.3333, 0.1168], ["Si", 0.1667, 0.6667, 0.1557], ["Si", 0.3333, 0.0, 0.1557], ["Si", 0.1667, 0.1667, 0.1557], ["Si", 0.3333, 0.5, 0.1557], ["Si", 0.5, 0.8333, 0.1557], ["Si", 0.5, 0.3333, 0.1557], ["Si", 0.6667, 0.6667, 0.1557], ["Si", 0.8333, 0.0, 0.1557], ["Si", 0.6667, 0.1667, 0.1557], ["Si", 0.8333, 0.5, 0.1557], ["Si", 0.0, 0.8333, 0.1557], ["Si", 0.0, 0.3333, 0.1557], ["C", 1.0, 0.5, 0.1685], ["C", 0.1667, 0.8333, 0.1685], ["C", 0.0, 0.0, 0.1685], ["C", 0.1667, 0.3333, 0.1685], ["C", 0.3333, 0.6667, 0.1685], ["C", 0.3333, 0.1667, 0.1685], ["C", 0.5, 0.5, 0.1685], ["C", 0.6667, 0.8333, 0.1685], ["C", 0.5, 1.0, 0.1685], ["C", 0.6667, 0.3333, 0.1685], ["C", 0.8333, 0.6667, 0.1685], ["C", 0.8333, 0.1667, 0.1685], ["Si", 1.0, 0.5, 0.2076], ["Si", 0.1667, 0.8333, 0.2076], ["Si", 0.0, 0.0, 0.2076], ["Si", 0.1667, 0.3333, 0.2076], ["Si", 0.3333, 0.6667, 0.2076], ["Si", 0.3333, 0.1667, 0.2076], ["Si", 0.5, 0.5, 0.2076], ["Si", 0.6667, 0.8333, 0.2076], ["Si", 0.5, 1.0, 0.2076], ["Si", 0.6667, 0.3333, 0.2076], ["Si", 0.8333, 0.6667, 0.2076], ["Si", 0.8333, 0.1667, 0.2076], ["C", 0.1667, 0.6667, 0.2206], ["C", 0.3333, 0.0, 0.2206], ["C", 0.1667, 0.1667, 0.2206], ["C", 0.3333, 0.5, 0.2206], ["C", 0.5, 0.8333, 0.2206], ["C", 0.5, 0.3333, 0.2206], ["C", 0.6667, 0.6667, 0.2206], ["C", 0.8333, 0.0, 0.2206], ["C", 0.6667, 0.1667, 0.2206], ["C", 0.8333, 0.5, 0.2206], ["C", 0.0, 0.8333, 0.2206], ["C", 0.0, 0.3333, 0.2206], ["H", 0.1667, 0.6667, 0.2426], ["H", 0.3333, 0.0, 0.2426], ["H", 0.1667, 0.1667, 0.2426], ["H", 0.3333, 0.5, 0.2426], ["H", 0.5, 0.8333, 0.2426], ["H", 0.5, 0.3333, 0.2426], ["H", 0.6667, 0.6667, 0.2426], ["H", 0.8333, 0.0, 0.2426], ["H", 0.6667, 0.1667, 0.2426], ["H", 0.8333, 0.5, 0.2426], ["H", 0.0, 0.8333, 0.2426], ["H", 0.0, 0.3333, 0.2426], ["O", 0.32, 0.6748, 0.5993], ["O", 0.6822, 0.8387, 0.5995], ["N", 0.5962, 0.0088, 0.7549], ["Ta", 0.9847, 0.6559, 0.9427], ["Ta", 0.8629, 0.4933, 0.74], ["Ba", 0.515, 0.8449, 0.6316], ["Ta", 0.1626, 0.5364, 0.763], ["O", 0.7869, 0.5332, 0.7711], ["O", 0.8772, 0.5395, 0.913], ["O", 0.3277, 0.5393, 0.8245], ["O", 0.0538, 0.4777, 0.7304], ["N", 0.924, 0.0289, 0.6511], ["O", 0.4868, 0.2193, 0.7385], ["O", 0.0703, 0.8146, 0.9167], ["O", 0.5019, 0.6039, 0.6589], ["O", 0.2721, 0.729, 0.8722], ["Ta", 0.4937, 0.8042, 0.752], ["Ba", 0.4229, 0.1661, 0.8339], ["O", 0.0048, 0.5143, 0.9662], ["O", 0.8412, 0.0641, 0.9183], ["O", 0.3334, 0.1702, 0.9661], ["Ba", 0.1661, 0.4112, 0.8698], ["N", 0.8419, 0.6667, 0.9636], ["Ba", 0.0228, 0.6994, 0.8709], ["O", 0.5932, 0.8173, 0.8633], ["Ba", 0.7572, 0.7703, 0.6889], ["Ta", 0.9915, 0.162, 0.6198], ["O", 0.1007, 0.6596, 0.6752], ["Ba", 0.8485, 0.4055, 0.6404], ["N", 0.5337, 0.9439, 0.911], ["Ta", 0.291, 0.3821, 0.8041], ["O", 0.0532, 0.8971, 0.6907], ["O", 0.3001, 0.7392, 0.7651], ["N", 0.3964, 0.5914, 0.9087], ["Ta", 0.1273, 0.7859, 0.7038], ["Ta", 0.4737, 0.155, 0.6271], ["N", 0.2627, 0.4341, 0.7656], ["O", 0.6177, 0.134, 0.6465], ["Ta", 0.5523, 0.1532, 0.7676], ["O", 0.3177, 0.0154, 0.6477], ["O", 0.1354, 0.254, 0.6996], ["Ba", 0.241, 0.5205, 0.6807], ["O", 0.767, 0.6148, 0.6436], ["Ta", 0.4442, 0.768, 0.8892], ["Ba", 0.3078, 0.1574, 0.6906], ["Ba", 0.5356, 0.4881, 0.748], ["O", 0.3827, 0.0495, 0.7879], ["O", 0.149, 0.9648, 0.8357], ["Ba", 0.6517, 0.6972, 0.8219], ["O", 0.0112, 0.027, 0.9652], ["O", 0.8805, 0.3728, 0.844], ["O", 0.5222, 0.0197, 0.9666], ["O", 0.4909, 0.0161, 0.5986], ["Ba", 0.0838, 0.814, 0.7887], ["O", 0.0117, 0.0142, 0.5973], ["N", 0.0154, 0.4935, 0.7896], ["O", 0.8525, 0.6064, 0.8252], ["O", 0.5073, 0.5023, 0.5993], ["Ta", 0.0061, 0.1784, 0.945], ["O", 0.8711, 0.2815, 0.685], ["Ta", 0.0504, 0.0683, 0.8283], ["N", 0.4708, 0.4936, 0.9619], ["Ta", 0.6666, 0.9985, 0.9438], ["Ba", 0.6155, 0.1124, 0.6997], ["O", 0.0316, 0.7072, 0.7381], ["O", 0.0914, 0.2051, 0.798], ["O", 0.1635, 0.8152, 0.9667], ["Ba", 0.3184, 0.0075, 0.9311], ["O", 0.8267, 0.0259, 0.7078], ["O", 0.3412, 0.1636, 0.5984], ["O", 0.664, 0.2643, 0.8007], ["Ba", 0.6798, 0.663, 0.9247], ["Ba", 0.0453, 0.8474, 0.6331], ["O", 0.7685, 0.2908, 0.7466], ["O", 0.1581, 0.3089, 0.5986], ["O", 0.25, 0.2569, 0.8385], ["N", 0.1492, 0.3355, 0.9681], ["O", 0.4959, 0.7301, 0.7177], ["Ta", 0.9552, 0.165, 0.6817], ["O", 0.4703, 0.3951, 0.7996], ["O", 0.6569, 0.3301, 0.5997], ["O", 0.964, 0.0998, 0.8579], ["Ta", 0.8438, 0.4395, 0.8117], ["O", 0.0544, 0.3137, 0.6468], ["N", 0.5014, 0.3218, 0.6509], ["Ta", 0.5689, 0.5081, 0.6362], ["O", 0.8436, 0.1719, 0.5998], ["O", 0.1465, 0.3073, 0.9177], ["Ba", 0.7496, 0.1051, 0.8724], ["N", 0.6616, 0.8454, 0.9627], ["O", 0.5874, 0.7346, 0.7731], ["Ba", 0.9105, 0.1472, 0.7566], ["O", 0.9059, 0.9214, 0.8063], ["N", 0.8369, 0.1736, 0.9644], ["O", 0.3177, 0.6452, 0.966], ["O", 0.7568, 0.5189, 0.7136], ["Ta", 0.3118, 0.4896, 0.9446], ["N", 0.9993, 0.6672, 0.588], ["O", 0.3192, 0.9126, 0.7092]]}, "structure_after_r2scan": {"lattice_angstrom": [[9.228, 5.328, 0.0], [-9.228, 5.328, 0.0], [0.0, 0.0, 48.523]], "sites_fractional": [["Si", 0.0012, 0.5221, 0.5635], ["Si", 0.1487, 0.8127, 0.5624], ["Si", 0.0026, 0.0035, 0.5627], ["Si", 0.1685, 0.3332, 0.5652], ["Si", 0.3328, 0.6671, 0.5663], ["Si", 0.3312, 0.1631, 0.5652], ["Si", 0.5023, 0.4995, 0.5651], ["Si", 0.6716, 0.8333, 0.5666], ["Si", 0.4961, 0.9977, 0.5652], ["Si", 0.6611, 0.33, 0.5662], ["Si", 0.8522, 0.6655, 0.5633], ["Si", 0.8327, 0.1683, 0.5649], ["C", 0.1729, 0.6655, 0.5492], ["C", 0.3255, 0.9919, 0.5528], ["C", 0.1688, 0.1685, 0.5512], ["C", 0.3352, 0.5006, 0.553], ["C", 0.5024, 0.8331, 0.553], ["C", 0.4978, 0.3309, 0.5522], ["C", 0.674, 0.666, 0.5536], ["C", 0.8348, 0.0032, 0.5519], ["C", 0.665, 0.1657, 0.5528], ["C", 0.8246, 0.4905, 0.5504], ["C", 0.9998, 0.8391, 0.5496], ["C", 0.0008, 0.3408, 0.5542], ["Si", 0.1685, 0.6665, 0.5117], ["Si", 0.3309, 0.9974, 0.5133], ["Si", 0.1677, 0.1674, 0.5127], ["Si", 0.3335, 0.5, 0.5136], ["Si", 0.5004, 0.8332, 0.5138], ["Si", 0.4996, 0.3329, 0.5133], ["Si", 0.6686, 0.6665, 0.5137], ["Si", 0.8329, 0.0004, 0.5131], ["Si", 0.6666, 0.1665, 0.5134], ["Si", 0.8307, 0.4974, 0.5122], ["Si", 0.9998, 0.8347, 0.5116], ["Si", 0.0002, 0.3356, 0.5137], ["C", 0.1667, 0.5, 0.5], ["C", 0.3333, 0.8333, 0.5], ["C", 0.1667, 1.0, 0.5], ["C", 0.3333, 0.3333, 0.5], ["C", 0.5, 0.6667, 0.5], ["C", 0.5, 0.1667, 0.5], ["C", 0.6667, 0.5, 0.5], ["C", 0.8333, 0.8333, 0.5], ["C", 0.6667, 1.0, 0.5], ["C", 0.8333, 0.3333, 0.5], ["C", 0.0, 0.6667, 0.5], ["C", 0.0, 0.1667, 0.5], ["Si", 0.1667, 0.5, 0.461], ["Si", 0.3333, 0.8333, 0.461], ["Si", 0.1667, 1.0, 0.461], ["Si", 0.3333, 0.3333, 0.461], ["Si", 0.5, 0.6667, 0.461], ["Si", 0.5, 0.1667, 0.461], ["Si", 0.6667, 0.5, 0.461], ["Si", 0.8333, 0.8333, 0.461], ["Si", 0.6667, 1.0, 0.461], ["Si", 0.8333, 0.3333, 0.461], ["Si", 0.0, 0.6667, 0.461], ["Si", 0.0, 0.1667, 0.461], ["C", 0.1667, 0.6667, 0.448], ["C", 0.3333, 0.0, 0.448], ["C", 0.1667, 0.1667, 0.448], ["C", 0.3333, 0.5, 0.448], ["C", 0.5, 0.8333, 0.448], ["C", 0.5, 0.3333, 0.448], ["C", 0.6667, 0.6667, 0.448], ["C", 0.8333, 0.0, 0.448], ["C", 0.6667, 0.1667, 0.448], ["C", 0.8333, 0.5, 0.448], ["C", 0.0, 0.8333, 0.448], ["C", 0.0, 0.3333, 0.448], ["Si", 0.1667, 0.6667, 0.4091], ["Si", 0.3333, 0.0, 0.4091], ["Si", 0.1667, 0.1667, 0.4091], ["Si", 0.3333, 0.5, 0.4091], ["Si", 0.5, 0.8333, 0.4091], ["Si", 0.5, 0.3333, 0.4091], ["Si", 0.6667, 0.6667, 0.4091], ["Si", 0.8333, 0.0, 0.4091], ["Si", 0.6667, 0.1667, 0.4091], ["Si", 0.8333, 0.5, 0.4091], ["Si", 0.0, 0.8333, 0.4091], ["Si", 0.0, 0.3333, 0.4091], ["C", 1.0, 0.5, 0.3962], ["C", 0.1667, 0.8333, 0.3962], ["C", 0.0, 0.0, 0.3962], ["C", 0.1667, 0.3333, 0.3962], ["C", 0.3333, 0.6667, 0.3962], ["C", 0.3333, 0.1667, 0.3962], ["C", 0.5, 0.5, 0.3962], ["C", 0.6667, 0.8333, 0.3962], ["C", 0.5, 1.0, 0.3962], ["C", 0.6667, 0.3333, 0.3962], ["C", 0.8333, 0.6667, 0.3962], ["C", 0.8333, 0.1667, 0.3962], ["Si", 1.0, 0.5, 0.3572], ["Si", 0.1667, 0.8333, 0.3572], ["Si", 0.0, 0.0, 0.3572], ["Si", 0.1667, 0.3333, 0.3572], ["Si", 0.3333, 0.6667, 0.3572], ["Si", 0.3333, 0.1667, 0.3572], ["Si", 0.5, 0.5, 0.3572], ["Si", 0.6667, 0.8333, 0.3572], ["Si", 0.5, 1.0, 0.3572], ["Si", 0.6667, 0.3333, 0.3572], ["Si", 0.8333, 0.6667, 0.3572], ["Si", 0.8333, 0.1667, 0.3572], ["C", 0.1667, 0.6667, 0.3442], ["C", 0.3333, 0.0, 0.3442], ["C", 0.1667, 0.1667, 0.3442], ["C", 0.3333, 0.5, 0.3442], ["C", 0.5, 0.8333, 0.3442], ["C", 0.5, 0.3333, 0.3442], ["C", 0.6667, 0.6667, 0.3442], ["C", 0.8333, 0.0, 0.3442], ["C", 0.6667, 0.1667, 0.3442], ["C", 0.8333, 0.5, 0.3442], ["C", 0.0, 0.8333, 0.3442], ["C", 0.0, 0.3333, 0.3442], ["H", 0.1667, 0.6667, 0.3222], ["H", 0.3333, 0.0, 0.3222], ["H", 0.1667, 0.1667, 0.3222], ["H", 0.3333, 0.5, 0.3222], ["H", 0.5, 0.8333, 0.3222], ["H", 0.5, 0.3333, 0.3222], ["H", 0.6667, 0.6667, 0.3222], ["H", 0.8333, 0.0, 0.3222], ["H", 0.6667, 0.1667, 0.3222], ["H", 0.8333, 0.5, 0.3222], ["H", 0.0, 0.8333, 0.3222], ["H", 0.0, 0.3333, 0.3222], ["Si", 0.0018, 0.5002, 0.9998], ["Si", 0.1659, 0.8305, 0.0001], ["Si", 0.0021, 0.0028, 0.9999], ["Si", 0.1644, 0.3327, 0.0025], ["Si", 0.3295, 0.663, 0.9999], ["Si", 0.3312, 0.1653, 0.9986], ["Si", 0.4959, 0.4996, 0.9979], ["Si", 0.6654, 0.8331, 0.9983], ["Si", 0.4991, 0.0001, 0.0], ["Si", 0.6662, 0.3346, 0.0069], ["Si", 0.8338, 0.6704, 0.9988], ["Si", 0.8354, 0.1692, 0.9997], ["C", 0.1659, 0.6652, 0.0134], ["C", 0.3331, 0.9994, 0.0124], ["C", 0.1673, 0.1664, 0.0136], ["C", 0.3335, 0.5002, 0.0137], ["C", 0.4981, 0.8324, 0.012], ["C", 0.4987, 0.3344, 0.0122], ["C", 0.6647, 0.6659, 0.0114], ["C", 0.8326, 0.9999, 0.0124], ["C", 0.6667, 0.1669, 0.013], ["C", 0.8343, 0.502, 0.0126], ["C", 0.0004, 0.8352, 0.0126], ["C", 0.9972, 0.3342, 0.0138], ["Si", 0.167, 0.6661, 0.0519], ["Si", 0.3327, 0.9992, 0.0514], ["Si", 0.1665, 0.1657, 0.0519], ["Si", 0.3339, 0.5007, 0.052], ["Si", 0.499, 0.8324, 0.0513], ["Si", 0.4991, 0.3338, 0.0521], ["Si", 0.666, 0.6669, 0.051], ["Si", 0.8335, 0.9997, 0.0514], ["Si", 0.6668, 0.1661, 0.0526], ["Si", 0.834, 0.5009, 0.0523], ["Si", 0.9999, 0.8342, 0.0515], ["Si", 0.9994, 0.3334, 0.0522], ["C", 0.1667, 0.5, 0.0648], ["C", 0.3333, 0.8333, 0.0648], ["C", 0.1667, 1.0, 0.0648], ["C", 0.3333, 0.3333, 0.0648], ["C", 0.5, 0.6667, 0.0648], ["C", 0.5, 0.1667, 0.0648], ["C", 0.6667, 0.5, 0.0648], ["C", 0.8333, 0.8333, 0.0648], ["C", 0.6667, 1.0, 0.0648], ["C", 0.8333, 0.3333, 0.0648], ["C", 0.0, 0.6667, 0.0648], ["C", 0.0, 0.1667, 0.0648], ["Si", 0.1667, 0.5, 0.1038], ["Si", 0.3333, 0.8333, 0.1038], ["Si", 0.1667, 1.0, 0.1038], ["Si", 0.3333, 0.3333, 0.1038], ["Si", 0.5, 0.6667, 0.1038], ["Si", 0.5, 0.1667, 0.1038], ["Si", 0.6667, 0.5, 0.1038], ["Si", 0.8333, 0.8333, 0.1038], ["Si", 0.6667, 1.0, 0.1038], ["Si", 0.8333, 0.3333, 0.1038], ["Si", 0.0, 0.6667, 0.1038], ["Si", 0.0, 0.1667, 0.1038], ["C", 0.1667, 0.6667, 0.1168], ["C", 0.3333, 0.0, 0.1168], ["C", 0.1667, 0.1667, 0.1168], ["C", 0.3333, 0.5, 0.1168], ["C", 0.5, 0.8333, 0.1168], ["C", 0.5, 0.3333, 0.1168], ["C", 0.6667, 0.6667, 0.1168], ["C", 0.8333, 0.0, 0.1168], ["C", 0.6667, 0.1667, 0.1168], ["C", 0.8333, 0.5, 0.1168], ["C", 0.0, 0.8333, 0.1168], ["C", 0.0, 0.3333, 0.1168], ["Si", 0.1667, 0.6667, 0.1557], ["Si", 0.3333, 0.0, 0.1557], ["Si", 0.1667, 0.1667, 0.1557], ["Si", 0.3333, 0.5, 0.1557], ["Si", 0.5, 0.8333, 0.1557], ["Si", 0.5, 0.3333, 0.1557], ["Si", 0.6667, 0.6667, 0.1557], ["Si", 0.8333, 0.0, 0.1557], ["Si", 0.6667, 0.1667, 0.1557], ["Si", 0.8333, 0.5, 0.1557], ["Si", 0.0, 0.8333, 0.1557], ["Si", 0.0, 0.3333, 0.1557], ["C", 1.0, 0.5, 0.1685], ["C", 0.1667, 0.8333, 0.1685], ["C", 0.0, 0.0, 0.1685], ["C", 0.1667, 0.3333, 0.1685], ["C", 0.3333, 0.6667, 0.1685], ["C", 0.3333, 0.1667, 0.1685], ["C", 0.5, 0.5, 0.1685], ["C", 0.6667, 0.8333, 0.1685], ["C", 0.5, 1.0, 0.1685], ["C", 0.6667, 0.3333, 0.1685], ["C", 0.8333, 0.6667, 0.1685], ["C", 0.8333, 0.1667, 0.1685], ["Si", 1.0, 0.5, 0.2076], ["Si", 0.1667, 0.8333, 0.2076], ["Si", 0.0, 0.0, 0.2076], ["Si", 0.1667, 0.3333, 0.2076], ["Si", 0.3333, 0.6667, 0.2076], ["Si", 0.3333, 0.1667, 0.2076], ["Si", 0.5, 0.5, 0.2076], ["Si", 0.6667, 0.8333, 0.2076], ["Si", 0.5, 1.0, 0.2076], ["Si", 0.6667, 0.3333, 0.2076], ["Si", 0.8333, 0.6667, 0.2076], ["Si", 0.8333, 0.1667, 0.2076], ["C", 0.1667, 0.6667, 0.2206], ["C", 0.3333, 0.0, 0.2206], ["C", 0.1667, 0.1667, 0.2206], ["C", 0.3333, 0.5, 0.2206], ["C", 0.5, 0.8333, 0.2206], ["C", 0.5, 0.3333, 0.2206], ["C", 0.6667, 0.6667, 0.2206], ["C", 0.8333, 0.0, 0.2206], ["C", 0.6667, 0.1667, 0.2206], ["C", 0.8333, 0.5, 0.2206], ["C", 0.0, 0.8333, 0.2206], ["C", 0.0, 0.3333, 0.2206], ["H", 0.1667, 0.6667, 0.2426], ["H", 0.3333, 0.0, 0.2426], ["H", 0.1667, 0.1667, 0.2426], ["H", 0.3333, 0.5, 0.2426], ["H", 0.5, 0.8333, 0.2426], ["H", 0.5, 0.3333, 0.2426], ["H", 0.6667, 0.6667, 0.2426], ["H", 0.8333, 0.0, 0.2426], ["H", 0.6667, 0.1667, 0.2426], ["H", 0.8333, 0.5, 0.2426], ["H", 0.0, 0.8333, 0.2426], ["H", 0.0, 0.3333, 0.2426], ["O", 0.3151, 0.672, 0.599], ["O", 0.6828, 0.8357, 0.5995], ["N", 0.6073, 0.9795, 0.7554], ["Ta", 0.9842, 0.653, 0.9436], ["Ta", 0.8753, 0.4654, 0.741], ["Ba", 0.5107, 0.8361, 0.6307], ["Ta", 0.1742, 0.5062, 0.764], ["O", 0.7981, 0.5023, 0.7723], ["O", 0.8627, 0.5405, 0.9143], ["O", 0.339, 0.5089, 0.8237], ["O", 0.0597, 0.4428, 0.7321], ["N", 0.928, 0.0181, 0.6511], ["O", 0.4931, 0.1874, 0.7395], ["O", 0.0848, 0.8031, 0.916], ["O", 0.5172, 0.604, 0.6575], ["O", 0.2719, 0.7028, 0.8702], ["Ta", 0.507, 0.7749, 0.7524], ["Ba", 0.4358, 0.1324, 0.8353], ["O", 0.0012, 0.5097, 0.9661], ["O", 0.8401, 0.0522, 0.9184], ["O", 0.3357, 0.1688, 0.9661], ["Ba", 0.1704, 0.3911, 0.8686], ["N", 0.8453, 0.6713, 0.964], ["Ba", 0.0231, 0.6812, 0.8717], ["O", 0.5953, 0.7853, 0.8641], ["Ba", 0.7648, 0.7585, 0.6872], ["Ta", 0.9919, 0.1526, 0.6191], ["O", 0.1044, 0.6304, 0.6755], ["Ba", 0.8548, 0.3951, 0.6413], ["N", 0.5336, 0.9282, 0.9096], ["Ta", 0.302, 0.348, 0.8043], ["O", 0.0586, 0.8708, 0.6916], ["O", 0.314, 0.7093, 0.7657], ["N", 0.3945, 0.5756, 0.9089], ["Ta", 0.1331, 0.7579, 0.7037], ["Ta", 0.4741, 0.1503, 0.6267], ["N", 0.2703, 0.3999, 0.7659], ["O", 0.6184, 0.1327, 0.6471], ["Ta", 0.5639, 0.1243, 0.7682], ["O", 0.3196, 0.0057, 0.647], ["O", 0.1446, 0.2372, 0.6993], ["Ba", 0.2585, 0.5026, 0.679], ["O", 0.7747, 0.6022, 0.6435], ["Ta", 0.443, 0.748, 0.8885], ["Ba", 0.3113, 0.1328, 0.6912], ["Ba", 0.5469, 0.4591, 0.7473], ["O", 0.3958, 0.0186, 0.7892], ["O", 0.1647, 0.9351, 0.8371], ["Ba", 0.66, 0.665, 0.822], ["O", 0.0105, 0.0223, 0.9655], ["O", 0.894, 0.3419, 0.8442], ["O", 0.5224, 0.015, 0.9662], ["O", 0.4932, 0.0147, 0.5985], ["Ba", 0.1048, 0.7854, 0.7902], ["O", 0.0115, 0.0075, 0.597], ["N", 0.0298, 0.4682, 0.7909], ["O", 0.856, 0.5705, 0.8265], ["O", 0.5055, 0.5012, 0.5989], ["Ta", 0.0041, 0.1718, 0.9451], ["O", 0.8719, 0.2637, 0.6858], ["Ta", 0.0635, 0.0362, 0.8293], ["N", 0.4722, 0.4919, 0.9625], ["Ta", 0.6647, 0.991, 0.9436], ["Ba", 0.6204, 0.0862, 0.6994], ["O", 0.0464, 0.6787, 0.739], ["O", 0.1029, 0.1673, 0.798], ["O", 0.1608, 0.8138, 0.9669], ["Ba", 0.3218, 0.0051, 0.9311], ["O", 0.8364, 0.0107, 0.7077], ["O", 0.3389, 0.1579, 0.5986], ["O", 0.6759, 0.2306, 0.802], ["Ba", 0.679, 0.6529, 0.9251], ["Ba", 0.0477, 0.8391, 0.6322], ["O", 0.7757, 0.2623, 0.7481], ["O", 0.1544, 0.3045, 0.5986], ["O", 0.2626, 0.227, 0.8389], ["N", 0.148, 0.3303, 0.9679], ["O", 0.508, 0.7002, 0.7182], ["Ta", 0.9637, 0.1541, 0.6815], ["O", 0.482, 0.364, 0.7992], ["O", 0.6557, 0.3307, 0.6003], ["O", 0.9754, 0.0658, 0.8588], ["Ta", 0.8544, 0.4091, 0.812], ["O", 0.0576, 0.3004, 0.6477], ["N", 0.4922, 0.315, 0.6503], ["Ta", 0.5766, 0.5017, 0.6347], ["O", 0.8448, 0.1681, 0.6001], ["O", 0.1397, 0.2977, 0.9173], ["Ba", 0.7589, 0.0739, 0.8713], ["N", 0.6598, 0.8402, 0.9627], ["O", 0.6035, 0.7075, 0.7733], ["Ba", 0.9242, 0.1273, 0.7556], ["O", 0.9189, 0.8838, 0.8085], ["N", 0.8343, 0.1672, 0.964], ["O", 0.316, 0.6409, 0.9658], ["O", 0.7693, 0.4929, 0.7148], ["Ta", 0.311, 0.4835, 0.9455], ["N", 0.0, 0.6666, 0.587], ["O", 0.3263, 0.8833, 0.7079]]}, "definitions": "The barrier for holes is the channel's valence edge less the insulator's, and that for electrons is the insulator's conduction edge less the channel's. By our own rule, the glass's valence edge passes over one filled level for every 20 anions, which in oxides usually puts it 0.2 to 0.7 eV under the highest, and with nitrogen can put it further. Its conduction edge passes over up to as many empty levels that are spread over fewer than ten atoms.", "run_times": ["r²SCAN and HSE06 on the channel's crystal (8 atoms): 8 s on 16 vCPUs (Intel Xeon).", "melt, quench and vibrations of the glass with PET-MAD, 6 runs (93 atoms): 773 to 3,819 s each on 4 vCPUs (AMD EPYC, Intel Xeon).", "r²SCAN relaxation of the glass in the DFT code, 6 runs (93 atoms): 289 to 1,192 s each on 16 vCPUs (Intel Xeon).", "levels of the glass in the DFT code, once with HSE06 and twice with dielectric-dependent PBE0, 6 runs (93 atoms): 392 to 737 s each on 16 vCPUs (Intel Xeon).", "melt and quench of the insulator on the channel with PET-MAD, 10 runs (267 atoms): 1,171 to 1,638 s each on 16 vCPUs (AMD EPYC).", "r²SCAN relaxation of the stack in the DFT code, 10 runs (363 atoms): 217 to 881 s each on 16 vCPUs (Intel Xeon)."]}